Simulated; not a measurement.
{"formula": "Nb4SbS8", "space_group": "P6_3/mmc", "property": "electric field gradients and quadrupole couplings", "method": {"name": "r²SCAN", "program": "dft", "known_error": "In our tests on 74 crystals, 83 quadrupole couplings of various elements lay typically 10% from the measured ones, and within 25% four times in five, though small ones can be far off."}, "notes": ["The gradients are for atoms at rest. Vzz is the tensor's principal value of largest size. A coupling is the size of eQVzz/h, for the isotope's tabulated quadrupole moment Q (Stone, IAEA, INDC(NDS)-0833, 2021). A site's number counts its element's sites in the structure's order.", "Spin–orbit coupling is left out, which can move the gradients at and beside Sb. In our tests it moved some heavy elements' by next to nothing, and Bi's in Bi₂Se₃ by over half."], "values": {"sites": {"Nb1": {"Vzz_1e21_V_per_m2": -3.4, "asymmetry": 0.0, "isotope": "93Nb", "quadrupole_coupling_size_MHz": 26.3, "highest_NQR_line_MHz": 4.38}, "Nb2": {"Vzz_1e21_V_per_m2": -2.87, "asymmetry": 0.39, "isotope": "93Nb", "quadrupole_coupling_size_MHz": 22.2, "highest_NQR_line_MHz": 3.66}, "Sb": {"Vzz_1e21_V_per_m2": 6.1, "asymmetry": 0.0, "Vzz_axis": "along c", "isotope": "121Sb", "quadrupole_coupling_size_MHz": 80.1, "highest_NQR_line_MHz": 24.0}, "S1": {"Vzz_1e21_V_per_m2": -3.07, "asymmetry": 0.0, "isotope": "33S", "quadrupole_coupling_size_MHz": 5.15, "highest_NQR_line_MHz": 2.57}, "S2": {"Vzz_1e21_V_per_m2": 5.08, "asymmetry": 0.32, "isotope": "33S", "quadrupole_coupling_size_MHz": 8.52, "highest_NQR_line_MHz": 4.33}}}, "structure": {"cell": {"a": 6.733, "c": 13.753}, "sites": [["Nb", "2b", 0, 0, 0.25], ["Nb", "6h", 0.494, 0.988, 0.25], ["Sb", "2a", 0, 0, 0], ["S", "4f", "1/3", "2/3", 0.1346], ["S", "12k", 0.1685, 0.337, 0.638]], "relaxed_in": "r²SCAN", "starting_structure": "a guess, made by putting other elements into another crystal's structure, and relaxing or resizing it with learned potentials"}, "ground_state": {"method": "r²SCAN", "program": "dft", "energy_above_hull_meV_per_atom": 0, "magnetic_order": "none"}, "notes_on_the_results": {"notes": ["By Löwdin's projections, Sb's p orbital along the axis of Vzz holds 0.72 electrons, and the two across it 0.77 each on average. These counts move charge from anions to cations, so they compare only between sites with like neighbours, and to about 0.03 electron. In our tests an imbalance of under 0.2 electron followed the gradient poorly.", "At Nb1, Nb2, S1 and S2, a coarser mesh of k-points may change the gradient by up to a quarter, or by 0.04 × 10²¹ V/m² where it is small."]}, "run_times": {"this_property": ["r²SCAN single point with electric field gradients (26 atoms, 256 k-points): 13 s on 16 vCPUs (AMD EPYC).", "r²SCAN single point with electric field gradients (26 atoms, 108 k-points): 21 s on 4 vCPUs (AMD EPYC).", "r²SCAN single point (26 atoms, 256 k-points): 21 s on 16 vCPUs (AMD EPYC).", "Together these used 10 vCPU-minutes."]}}